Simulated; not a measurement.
{"formula": "TiMo2Se2S4", "space_group": "P3m1", "property": "plasma frequency and Fermi velocity", "method": {"name": "r²SCAN+rVV10", "program": "The DFT code and BoltzTraP2 26.3.1", "known_error": "In our tests on 28 metals, its plasma frequencies missed the measured ones by 13% in the median and were mostly too high, most of all in the magnets Fe and FeSn, at 1.7 and 2.6 times the measured."}, "notes": ["BoltzTraP2 interpolated the bands from 355 irreducible k-points. The sums over the Fermi surface are at 300 K, without spin–orbit coupling. The plasma frequency is Drude's, unscreened. All electrons are taken to have one mean free path λ, which isn't calculated. Correlations that make electrons heavier are left out."], "caution": "Some of these results are doubtful; see the notes after them.", "structure": {"cell": {"a": 3.261, "c": 19.383}, "sites": [["Ti", "1a", 0, 0, 0], ["Mo", "1a", 0, 0, 0.3546], ["Mo", "1b", "1/3", "2/3", 0.6716], ["Se", "1b", "1/3", "2/3", 0.0856], ["Se", "1b", "1/3", "2/3", 0.9144], ["S", "1a", 0, 0, 0.5928], ["S", "1a", 0, 0, 0.7505], ["S", "1b", "1/3", "2/3", 0.2758], ["S", "1b", "1/3", "2/3", 0.4335]], "relaxed_in": "r²SCAN+rVV10", "starting_structure": "a calculated one from the Alexandria database"}, "values": {"plasma_frequency_eV": 0.35, "rms_fermi_velocity_1e5_m_per_s": 1.59, "resistivity_times_mean_free_path_1e-16_ohm_m2": 720, "lowest_plasma_frequency_eV": 0.2, "highest_plasma_frequency_eV": 0.4, "resistivity_times_mean_free_path_along_best_axis_1e-16_ohm_m2": 550, "resistivity_times_mean_free_path_along_worst_axis_1e-16_ohm_m2": null}, "ground_state": {"method": "r²SCAN+rVV10", "program": "dft", "energy_above_hull_meV_per_atom": 106, "magnetic_order": "none"}, "notes_on_the_results": {"notes": ["The plasma frequency is 0.40 eV in the ab plane and 0.20 along c, with a root mean square of 0.35. On their own k-mesh, these sums have 0.036 states per eV and atom at the Fermi level.", "The resistivity times λ is 550 × 10⁻¹⁶ Ω m² in the ab plane and 1900 along c, with a harmonic mean of 720. A product of over 999 isn't given as a value, since it is only rough, and the k-mesh's noise can make it far too low.", "A plasma frequency under 0.2 eV may be mostly the k-mesh's noise.", "In this method it has few carriers, whose number rests on a slight overlap of the bands, so these figures are only rough.", "The remaining notes are on the crystal's structure and ground state.", "The ground state's bands, in r²SCAN+rVV10, touch or overlap only slightly, and that functional can close a real gap."]}, "run_times": {"this_property": ["r²SCAN+rVV10 single point with band energies, 5 runs (9 atoms, 288 k-points): from 8 s (bands at 54 k-points) to 23 s (bands at 320 k-points) on 16 vCPUs (AMD EPYC), summing to 77 s.", "BoltzTraP2, band interpolation and Boltzmann transport, 3 runs (9 atoms, 5 bands): from 3 s (54 irreducible k-points) to 3 s (355 irreducible k-points) on 4 vCPUs (AMD EPYC), summing to 9 s.", "Together these used 21 vCPU-minutes."]}}